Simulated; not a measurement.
{"formula": "Cs2PtCl6", "space_group": "Fm-3m", "property": "infrared spectrum", "method": {"name": "r²SCAN+rVV10, from the harmonic vibrations at Γ and the Born charges, with the response to a field in r²SCAN", "program": "dft", "known_error": "In our tests of r²SCAN on 200 measured infrared and Raman lines of 41 crystals, half of the frequencies were within 1.6% and nine in ten within 7%, soft ones worst, but no intensity was compared with a measurement."}, "notes": ["By symmetry, the optical modes are A1g + Eg + 2T2g, seen in Raman spectra alone; 3T1u, seen in infrared spectra alone; and T1g + T2u, seen in neither.", "Only a few kinds of bond are examined in naming a mode's motion, so it may also stretch others.", "The lines are at their harmonic, transverse frequencies. Stability away from Γ wasn't calculated. Intensities are areas, averaged over directions and for a mole of the formula as it's written. A relative one has the largest as 100, and is null where symmetry forbids the line. Only the main shares of the kinetic energy are given.", "The values leave out spin–orbit coupling.", "The remaining notes are on the crystal's structure and ground state.", "In our tests on compounds of Rh, Ir, Pd, Pt or Au with oxygen or a halogen, the gap in r²SCAN+rVV10 was typically 30 to 50% narrower than HSE06's, which may itself be too wide.", "With spin–orbit coupling a gap in r²SCAN+rVV10 is usually too narrow, so it needn't be nearer the real one than the gap without."], "values": {"infrared_active_lines": 3, "strongest_line_cm-1": 320, "its_intensity_km_per_mol": 324, "total_intensity_km_per_mol": 452, "highest_polar_longitudinal_frequency_cm-1": 330, "lines": [{"frequency_cm-1": 57, "symmetry": "T2g", "relative_intensity": null, "raman_active": true, "kinetic_energy": "Cs 96%"}, {"frequency_cm-1": 72, "symmetry": "T1u", "relative_intensity": 35, "raman_active": false, "kinetic_energy": "Cs 59%, Pt 26%, Cl 15%"}, {"frequency_cm-1": 82, "symmetry": "T1g", "relative_intensity": null, "raman_active": false, "kinetic_energy": "Cl 100%", "motion": "turns PtCl₆ groups"}, {"frequency_cm-1": 157, "symmetry": "T2u", "relative_intensity": null, "raman_active": false, "kinetic_energy": "Cl 100%", "motion": "bends PtCl₆ groups"}, {"frequency_cm-1": 170, "symmetry": "T2g", "relative_intensity": null, "raman_active": true, "kinetic_energy": "Cl 96%", "motion": "bends PtCl₆ groups"}, {"frequency_cm-1": 187, "symmetry": "T1u", "relative_intensity": 4, "raman_active": false, "kinetic_energy": "Cl 83%", "motion": "bends PtCl₆ groups"}, {"frequency_cm-1": 307, "symmetry": "Eg", "relative_intensity": null, "raman_active": true, "kinetic_energy": "Cl 100%", "motion": "stretches Pt–Cl antisymmetrically"}, {"frequency_cm-1": 320, "symmetry": "T1u", "relative_intensity": 100, "raman_active": false, "kinetic_energy": "Cl 70%, Pt 30%", "motion": "stretches Pt–Cl antisymmetrically"}, {"frequency_cm-1": 333, "symmetry": "A1g", "relative_intensity": null, "raman_active": true, "kinetic_energy": "Cl 100%", "motion": "stretches Pt–Cl symmetrically"}]}, "structure": {"cell": {"a": 10.134}, "sites": [["Cs", "8c", 0.25, 0.25, 0.25], ["Pt", "4a", 0, 0, 0], ["Cl", "24e", 0.2307, 0, 0]], "relaxed_in": "r²SCAN+rVV10", "starting_structure": "a measured one from the Crystallography Open Database"}, "ground_state": {"method": "r²SCAN+rVV10", "program": "dft", "energy_above_hull_meV_per_atom": 0, "magnetic_order": "none"}, "notes_on_the_results": {"notes": ["The Born charges, as means over directions and each element's atoms, are 1.32 for Cs, 1.52 for Pt and −0.69 for Cl. A line's dipole needn't follow from the mean Born charges, since their principal values run from −1.34 to −0.37 for Cl. A flat surface's strongest phonon polariton, at which the permittivity is −1, lies at 328 cm⁻¹."]}, "run_times": {"this_property": ["r²SCAN+rVV10 finite-difference Γ-point phonons with their ground state (9 atoms, 4×4×4 k-mesh): 11 s on 16 vCPUs (AMD EPYC).", "r²SCAN DFPT permittivity and Born charges with their ground state (9 atoms, 4×4×4 k-mesh, further k-points of its own for the field's response): 19 s on 4 vCPUs (AMD EPYC).", "Together these used 4.2 vCPU-minutes."]}}